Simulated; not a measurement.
{"property": "core-level binding energies and their shifts (XPS)", "surface": "fluorinated monoclinic HfO₂(001), with 7.6 bridging F per nm²", "species": "HBr (hydrogen bromide), adsorbed whole. Its Br is bonded to 1 Hf of the surface.", "structure_from": "r²SCAN+rVV10 in our DFT code relaxed it, after a search with a learned potential. It's the lowest structure found in which the adsorbate stays whole, but the search also met a lower product of a reaction. In that functional it lies at -0.60 eV from the clean slab and the free adsorbate.", "series": ["Core levels after adsorption of the hydrides of Ge, As, Se and Br on fluorinated monoclinic HfO₂(001), with 7.6 bridging F per nm², changing the element", "Core levels after adsorption of the hydrogen halides on fluorinated monoclinic HfO₂(001), with 7.6 bridging F per nm², changing the halogen", "Core levels after adsorption of HBr on monoclinic HfO₂(001), changing how the surface is ended"], "slab": "The slab was cut from the bulk crystal, with 4 trilayers, of which the lowest is held. Water was split on it, at places that were sought with the learned potential PET-MAD and ranked in r²SCAN+rVV10, and each OH was then replaced by F. Its back has the same ending, which is held too. Here its cell has 16 F, 56 O, 32 Hf, Br and H in all, on 1.06 nm², which makes 0.95 of the added species per nm². A form in which half of the F have changed places with O is lower by about 0.01 eV for each F. The clean face is metastable, as a rearranged form of a slab of 104 atoms lies about 0.2 eV lower in r²SCAN+rVV10.", "definition": "A binding energy is the energy that takes one electron out of that atom's core shell, with the other electrons relaxed and the nuclei held, as in the main line of an X-ray photoelectron spectrum (XPS). It counts from the clean face's vacuum level, with the substrate's own lines held where they are on the clean face, as spectra are aligned in practice. A measured spectrum counts from the sample's Fermi level, and so lies several eV lower, so it's the distances between the lines here, the substrate's included, that compare with one. A shift is this line less the other, so that a positive one is a higher binding energy. Its initial-state part is the change in the depth of the shell's Kohn–Sham level without a hole, and its final-state part is the rest, which is negative where the hole is better screened. Satellites, multiplets and vibrations are left out.", "method": "Plane-wave PAW DFT in VASP 6.6.1, in r²SCAN, HSE06 and PBEsol, all on that one structure, with a cutoff of 450 eV, real-space projectors, Gaussian smearing of 0.05 eV, the Γ point, and the Coulomb kernel cut off across the vacuum. The PAW files are F, O, Hf_sv_GW, Br_GW and H. Each energy is the difference of two self-consistent total energies, with and without the hole (ΔSCF). The hole is spherical and has no spin, and the rest of the core is frozen. The runs have no spin. The electron leaves the slab. Our own classical correction turns the thin slab, with a hole in every cell, into a thick solid with one hole. It treats the hole as a charge in a layered dielectric (after Komsa and Pasquarello, Phys. Rev. Lett. 110, 095505, 2013), whose permittivity is the slab's own answer to a field in r²SCAN. With a hole the bands' fillings are held, with few or no empty bands, so VASP's warnings of too few bands and of their order are expected. The energy is minimised until a step gains under 3 meV, or for at most 16 steps (twice, if those still gain over 30), in PBEsol from the ground state's orbitals, and then in each other functional from the last one's. That aims at the state which grows out of the ground state, though where the hole pulls an empty level down, electrons can drift into it. Charges are Bader's, from critic2, and count the hole's own. They're only a rough guide to a shift, since a hole makes its atom's basin swell, and the border between two atoms of one element moves easily. So a species' gain of Bader electrons overstates what the hole draws from the slab, most of all where its atom is bonded to the surface. A bond here is a distance within about 0.4 Å of the sum of two covalent radii.", "scale": "The calculation gives only differences, so each functional is made to match one measured line of each element, which no shift depends on: Br 3d5/2 at 77.36 eV in HBr gas (as given by Beach, 1985); Hf 4f7/2 at 14.2 eV from the Fermi level in hafnium (as given by the X-Ray Data Booklet), with HSE06 made to match r²SCAN on HfCl4 gas instead; O 1s at 539.9 eV in H2O gas (as given by Ozaki et al., 2016). ", "known_errors": "Our lab check was on OH, water and small molecules on oxides, half of them on TiO₂. r²SCAN missed 14 measured shifts between two lines of one element in one sample by 0.30 eV on average, or 11% of their mean size (HSE06 by 0.31 eV and PBEsol by 0.29 eV), and by 1.1 at most, and had the right sign in 14 of the 14 of 0.2 eV or more. It missed 4 distances between lines of unlike elements by 0.34 eV on average, or 0.16% (HSE06 by 0.26 eV and PBEsol by 0.53 eV), and by 0.5 at most. That met our own marks. It had no case like this one, with such a species on this sort of substrate, so these values' errors may be larger. A transition metal's own line in a compound is less sure: r²SCAN missed 6 measured shifts of Ti, Cr, Fe and Co between gases by 0.45 eV on average, or 18% (HSE06 by 0.30 eV). The scale of Hf is set in a metallic crystal, and carries over to other materials less well. On such scales r²SCAN's binding energies of gases were off from measurements by -0.1 to +0.1 eV for Sn, -1.2 to -0.3 eV for Ti, -1.1 to -0.3 eV for Cr, +0.3 to +0.4 eV for Fe and +0.2 to +0.9 eV for Co (at most 0.3%), and no other element was tested. A distance between such a line and another element's has that error too, and shifts between like compounds should be surer. On the molecules by which we chose the PAW files, r²SCAN's shifts differed on average from those of all-electron PySCF, whose whole core relaxes, by 0.08 eV for Br (3%; 4 molecules; 0.01 eV in the final-state part alone), 0.04 eV for Hf (2%; 3 molecules; 0.25 eV in the final-state part alone) and 0.03 eV for O (2%; 8 molecules; 0.05 eV in the final-state part alone). In tests on a few insulators and semiconductors, a line moved by 0.03 eV on average and 0.16 at most with the holes twice as far apart, at the same coverage (21 holes, in PBEsol); by 0.03 eV on average and 0.10 at most with a thicker slab (9 holes, in PBEsol); by 0.01 eV on average and 0.08 at most with a finer k-mesh (15 holes, in PBEsol); by 0.03 eV on average and 0.13 at most with a cutoff of 600 eV and exact projectors (9 holes, in r²SCAN). Between our thin slabs of one compound, the distance of the substrate's own lines from each other varies by up to about 0.4 eV (0.7 in SrTiO₃). No shift of a surface species from a free molecule was checked against measurements, and such a one also has the error of the face's vacuum level. The lines are for this coverage, and include the field of the species in the other cells. In three PBEsol tests outside metals, a quarter of the coverage moved a line by 0.14 to 0.37 eV, or 14 to 27% of the species' change to the vacuum level. A line also depends on its structure: bonds 0.02 Å shorter moved one molecule's Hf 4f by 0.22 eV.", "substrate": {"about": "Its own lines are of a hole on one atom near the clean slab's middle, which is only 5 Å under its outermost atoms, moved by their initial-state shifts to the mean of that element's atoms there.", "binding_energy_eV": {"Hf 4f7/2": {"r²SCAN": 22.56, "HSE06": 22.59, "PBEsol": 22.15}, "O 1s": {"r²SCAN": 536.44, "HSE06": 536.48, "PBEsol": 536.52}}, "standard_deviation_of_those_atoms'_levels_in_r²SCAN_eV": {"Hf": 0.04, "O": 0.17}, "electronic_permittivity_in_the_slab's_middle_in_r²SCAN": 4.3, "change_of_the_vacuum_level_from_the_clean_face's_in_r²SCAN_eV": -0.39}, "lines": [{"line": "Br 3d5/2", "atom": "Br1", "which_is": "Br in HBr, bonded to H, and to Hf of the surface", "atoms_like_it_with_itself": 1, "bond_lengths_ang": {"H": [1.43], "surface Hf": [3.03]}, "height_over_the_clean_face's_outermost_heavy_atom_ang": 1.6, "binding_energy_eV": {"r²SCAN": 76.99, "HSE06": 77.02, "PBEsol": 76.88}, "shifts": [{"from": "free HBr's Br bonded to H", "eV": {"r²SCAN": -0.37, "HSE06": -0.34, "PBEsol": -0.48}, "initial-state_part_in_r²SCAN_eV": 1.26, "final-state_part_in_r²SCAN_eV": -1.63}], "in_r²SCAN": {"bader_charge_without_and_with_the_hole_e": [-0.15, 0.39], "species'_gain_of_bader_electrons_with_the_hole": 0.16, "correction_for_the_hole's_images_already_included_eV": 3.33}}, {"line": "Hf 4f7/2", "atom": "Hf2", "which_is": "surface Hf bonded to 4 O and 2 F, and to Br of the species", "atoms_like_it_with_itself": 1, "bond_lengths_ang": {"O": [1.94, 2.04, 2.11, 2.2], "F": [2.1, 2.14], "species Br": [3.03]}, "height_over_the_clean_face's_outermost_heavy_atom_ang": -1.1, "binding_energy_eV": {"r²SCAN": 22.76, "HSE06": 22.79, "PBEsol": 22.34}, "shifts": [{"from": "the substrate's own line", "eV": {"r²SCAN": 0.2, "HSE06": 0.2, "PBEsol": 0.19}, "initial-state_part_in_r²SCAN_eV": -0.06, "final-state_part_in_r²SCAN_eV": 0.26}], "in_r²SCAN": {"bader_charge_without_and_with_the_hole_e": [2.64, 2.79], "correction_for_the_hole's_images_already_included_eV": 2.9}}], "agreement_of_the_functionals": {"shifts_whose_sign_they_agree_on": 2, "shifts_whose_sign_they_disagree_on": 0, "their_mean_span": "0.07 eV, or 25% of the shifts' mean size"}, "clean_face's_top_atoms'_binding_energies_in_r²SCAN_eV": ["Hf bonded to 4 O and 2 F, 1.1 Å deep: 22.73", "Hf bonded to 5 O and 2 F, 1.4 Å deep: 22.87"], "structure": {"about": "In Å, with z along the outward normal. The atoms with lines are numbered, and the rest of the species and the slab's nearest atoms follow.", "cell_ang": [[10.179, 0.0, 0.0], [0.0, 10.368, 0.0], [0.0, 0.0, 23.0]], "atoms": ["Br1 0.00 0.00 0.00", "Hf2 -1.18 -0.91 -2.65", "H -1.31 0.55 0.11", "O -2.53 0.21 -1.80", "O 0.16 0.47 -3.33", "F -2.16 -2.39 -1.55", "O -1.72 -2.42 -4.02", "F 0.48 -2.20 -2.25", "O -2.18 0.11 -4.32", "F -2.14 2.77 -1.58", "O 2.69 0.23 -1.79", "Hf -3.25 1.59 -2.98", "Hf -0.60 1.20 -5.24", "Hf -3.22 -3.60 -2.95", "Hf -2.83 -1.42 -5.67"]}, "run_times": ["the ground state of a slab in VASP, in PBEsol and then r²SCAN and then HSE06, with its answer to a field (106 atoms): 2,200 s on 16 vCPUs (Intel Xeon).", "a core hole of a slab in VASP, in PBEsol and then r²SCAN and then HSE06, 2 runs (106 atoms): 1,086 to 1,401 s each on 16 vCPUs (AMD EPYC, Intel Xeon)."]}